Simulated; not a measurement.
{"formula": "TiNbMo2", "space_group": "Fm-3m", "property": "relaxed structure and formation energy", "method": {"name": "r²SCAN", "program": "dft", "known_error": "On alloys and other crystals with few anions or none in our tests, it missed measured formation enthalpies by 0.05 eV per atom and volumes by 1.5% on average. Its competing phases and elements may have used any of our builds. Put on one zero, their energies agreed within 0.13 meV per atom in nine of ten, but about one magnetic run in fifty ended in another state."}, "notes": ["A learned potential took the relaxation's first steps, and DFT finished it. No distortion of lower symmetry was looked for, except any that an order of spins or orbitals brings, so the crystal may be unstable against one.", "The hull is built from a list of measured and predicted phases of these elements, in the same method. Most of those were relaxed by a learned potential and then loosely by DFT, which in a few left the potential's cell as it was.", "In our tests the cohesive energies of 22 transition metals missed by 0.4 eV per atom on average, and a compound carries its elements' errors in proportion.", "The states at the Fermi level are averaged over about 0.1 eV.", "The formation energy is relative to ω-Ti (lower in r²SCAN than its usual form), bcc Nb and bcc Mo.", "Our list of phases has no other structure of this formula, so none was compared."], "structure": {"cell": {"a": 6.373}, "sites": [["Ti", "4a", 0, 0, 0], ["Nb", "4b", 0.5, 0.5, 0.5], ["Mo", "8c", 0.25, 0.25, 0.25]], "relaxed_in": "r²SCAN", "before_relaxation": {"source": "a calculated one from the Alexandria database", "space_group": "Fm-3m", "cell": {"a": 6.401}, "sites": [["Ti", "4a", 0, 0, 0], ["Nb", "4b", 0.5, 0.5, 0.5], ["Mo", "8c", 0.25, 0.25, 0.25]]}}, "values": {"formation_energy_eV_per_atom": -0.078, "energy_above_hull_meV_per_atom": 48, "cohesive_energy_eV_per_atom": 5.67, "band_gap_eV": 0.0, "states_at_fermi_level_per_eV_per_atom": 1.13, "unenhanced_sommerfeld_coefficient_mJ_per_K2_per_mol_of_atoms": 2.66, "density_g_per_cm3": 8.54, "volume_Å3_per_atom": 16.18, "magnetic_order": "none", "dimensions_of_bonding": 3, "is_polar": false, "nearest_neighbours_Å": {"Nb–Mo": 2.76, "Ti–Mo": 2.76}, "neighbours": {"Ti": "8 Mo at 2.76 Å and 6 Nb at 3.19 Å", "Nb": "8 Mo at 2.76 Å and 6 Ti at 3.19 Å", "Mo": "4 Ti at 2.76 Å, 4 Nb at 2.76 Å and 6 Mo at 3.19 Å"}, "lowest_mixture_of_other_formulas": [{"formula": "Ti2NbMo2", "space_group": "R-3m", "share_of_atoms": 0.357, "formation_energy_eV_per_atom": -0.107, "structure_is_from": "OQMD"}, {"formula": "Nb5Mo4", "space_group": "P-3m1", "share_of_atoms": 0.321, "formation_energy_eV_per_atom": -0.125, "structure_is_by_analogy": true}, {"formula": "TiMo2", "space_group": "I4/mmm", "share_of_atoms": 0.321, "formation_energy_eV_per_atom": -0.147, "structure_is_from": "OQMD"}], "energy_above_that_mixture_meV_per_atom": 48}, "notes_on_the_results": {"notes": ["No lower state came from starting with parallel or opposed spins."]}, "run_times": {"relaxation_and_ground_state": ["The learned potential PET-MAD, first guess at the structure, which DFT may not use (4 atoms): 12 s on 4 vCPUs (AMD EPYC).", "r²SCAN single point, 12 runs: from 5 s (4 atoms, 8×8×8 k-mesh, spin-polarised, light settings) to 11 s (8 atoms, 256 k-points, spin-polarised, light settings) on 4 vCPUs (AMD EPYC), summing to 85 s.", "r²SCAN relaxation, 2 runs (4 atoms): 9 s (8×8×8 k-mesh, 5 steps) and 14 s (15×15×15 k-mesh, 4 steps) on 4 vCPUs (AMD EPYC).", "r²SCAN single point with band energies (4 atoms, 9×9×9 k-mesh, bands at 132 k-points): 7 s on 4 vCPUs (AMD EPYC).", "Together these used 8.5 vCPU-minutes."]}}